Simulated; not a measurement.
{"material": "amorphous Si₇₃Al₂₇ oxide", "family": "silicate glasses and oxynitrides", "design": {"base": "Si", "second": "Al", "second_percent": 27, "third": null, "third_percent": 0, "fourth": null, "fourth_percent": 0, "nitrogen": 0}, "nominal_atomic_percent": {"Al": 9.42, "O": 65.1, "Si": 25.48}, "method": "One cell of this glass, which learned potentials quenched from the melt and DFT then relaxed. One cell's values scatter about the glass's. Springs kept the hot anions from pairing. So fast a quench leaves more disorder than a real glass has, and the composition may really crystallise or unmix. VASP then calculated the cells in r²SCAN+rVV10 at one k-point, without spin. A cell counts as relaxed if no force is over 0.15 eV/Å. A learned potential proposes how the ions follow a strain or a field, and directions in which it slides are pinned. That can leave one cell's modulus a fifth too high. The moduli are Voigt's averages, an upper bound. Neighbours are counted within 1.32 times the cation's usual distance to its three nearest anions, and their means are over the cations. The mean bond length averages each kind of bond's median. The formation energy is from the elements' crystals and molecules, whose runs had their own cutoff and k-meshes, with no correction. The electrons' responses are plain r²SCAN's. The spectrum is of independent electrons on a finer mesh, with the empty bands raised by HSE06's shift. Tauc's line is fitted where α is 30,000 to 200,000 per cm, and no gap is given where it ends well below the cells' lowest transitions. The index is at 633 nm, from ε∞ in a finite field, with that spectrum's dispersion.", "check_against_measurements": {"summary": "Against measurements on dense films and bulk glasses of oxides and oxynitrides, this method's mean error, and its root-mean-square error in a change, were: density 1% low and 5% (45 cases); Young's modulus 18% low and 21% (29 cases); index 1% high and 3% (34 cases); dielectric constant κ 3% low and 37% (76 cases); Tauc gap 13% low and 23% (31 cases, and 1 with no value). Over amorphous materials of all sorts, they were 1% high and 2% for 50 bond lengths, and 1% high and 13% for 53 coordination numbers. No formation energy or thermal conductivity was compared.", "properties": {"density": {"bar": "met", "least_change_taken_as_resolved": "12%"}, "Young's modulus": {"bar": "missed, with an error in a change of 21% (23% among films), against a bar of 11% and 64% for predicting no change", "least_change_taken_as_resolved": "26%"}, "refractive index": {"bar": "missed, with an error in a change of 4.1% among films, against a bar of 3.5% and 19% for predicting no change", "least_change_taken_as_resolved": "7%"}, "dielectric constant κ": {"bar": "missed, with an error in a change of 37% (45% among films), against a bar of 15% and 90% for predicting no change", "least_change_taken_as_resolved": "45%"}, "Tauc gap": {"bar": "missed, with an error in a change of 23%, against a bar of 9% and 39% for predicting no change", "least_change_taken_as_resolved": "26%"}, "mean bond length": {"bar": "missed, with an error in a change of 2.7% among films, against a bar of 2% and 22% for predicting no change", "least_change_taken_as_resolved": "4%"}, "mean coordination number": {"bar": "missed, with an error in a change of 13% (15% among films), against a bar of 10% and 69% for predicting no change", "least_change_taken_as_resolved": "17%"}}}, "atoms_in_the_cell": {"Al": 10, "O": 67, "Si": 26}, "density_g_per_cm3": 2.386, "youngs_modulus_gpa": 76.762, "mean_coordination": 4.0, "mean_bond_length_angstrom": 1.652, "formation_energy_ev_per_atom": -3.02, "static_dielectric_constant": 4.812, "refractive_index": 1.505, "tauc_gap_ev": 6.825, "bulk_modulus_gpa": 48.787, "shear_modulus_gpa": 31.008, "electronic_dielectric_constant": 2.241, "hse06_gap_between_levels_at_gamma_ev": 6.449, "failures": [], "structure_from_the_learned_potential": {"cubic_cell_side_angstrom": 11.347, "positions_angstrom": {"Al": [[10.924, 8.662, 0.303], [5.343, 4.693, 1.418], [8.456, 3.816, 8.988], [6.014, 7.288, 1.447], [7.614, 10.924, 3.226], [10.054, 8.429, 6.931], [7.785, 7.848, 5.37], [5.696, 5.581, 5.68], [10.871, 1.086, 8.215], [9.893, 5.685, 6.812]], "O": [[10.515, 1.22, 0.457], [7.027, 5.018, 4.783], [7.172, 8.128, 0.551], [5.001, 8.197, 2.47], [4.192, 10.69, 2.957], [4.543, 5.506, 9.247], [8.583, 2.482, 5.073], [8.856, 7.074, 6.557], [8.929, 4.512, 3.226], [3.455, 0.972, 9.126], [6.187, 3.243, 1.033], [9.135, 9.512, 10.778], [0.2, 4.685, 10.608], [4.545, 1.538, 4.471], [5.627, 9.857, 6.925], [0.494, 0.532, 2.513], [3.032, 0.825, 6.548], [5.39, 1.143, 10.989], [0.125, 0.476, 5.015], [3.913, 7.992, 9.949], [1.896, 4.731, 3.897], [8.309, 2.647, 7.72], [1.199, 5.683, 1.575], [10.041, 9.338, 8.411], [2.16, 5.978, 6.164], [4.186, 8.931, 4.893], [5.064, 6.217, 0.342], [9.738, 0.668, 6.758], [9.62, 0.46, 9.524], [2.556, 5.89, 10.795], [7.605, 10.402, 8.618], [1.075, 5.0, 8.218], [9.17, 3.02, 10.341], [10.606, 9.51, 5.704], [7.178, 0.587, 6.453], [7.068, 4.729, 9.333], [1.682, 3.175, 1.683], [3.822, 1.687, 1.9], [11.183, 6.941, 7.014], [6.12, 7.403, 5.845], [8.077, 9.388, 6.232], [9.841, 4.886, 8.449], [11.258, 2.691, 8.688], [6.453, 9.869, 3.982], [2.034, 1.838, 4.201], [3.132, 3.434, 5.873], [1.851, 7.576, 8.385], [0.353, 7.318, 10.977], [5.669, 4.67, 7.096], [8.12, 7.165, 3.8], [6.622, 5.731, 2.226], [6.253, 0.921, 2.368], [4.114, 7.802, 7.332], [0.367, 10.159, 0.443], [10.839, 2.726, 3.746], [8.964, 11.206, 4.286], [10.14, 4.531, 5.596], [1.0, 0.248, 8.139], [3.756, 4.65, 2.041], [3.014, 9.978, 8.243], [5.177, 2.94, 9.009], [4.261, 5.568, 4.763], [3.418, 2.856, 10.968], [7.88, 1.216, 0.285], [8.108, 10.325, 1.728], [9.725, 8.229, 1.451], [1.798, 0.954, 0.306]], "Si": [[9.054, 10.196, 9.307], [7.125, 10.416, 7.044], [5.634, 4.47, 8.656], [4.646, 0.882, 2.994], [8.365, 1.699, 6.467], [9.269, 1.544, 10.879], [4.982, 8.544, 6.23], [1.03, 5.915, 11.322], [6.415, 1.683, 0.79], [2.66, 2.181, 0.886], [2.877, 4.91, 5.176], [4.372, 1.963, 9.982], [1.321, 6.389, 7.446], [2.594, 0.192, 8.002], [4.962, 9.377, 3.528], [9.622, 3.588, 4.404], [2.173, 4.609, 2.316], [0.517, 1.469, 3.817], [3.179, 1.901, 5.343], [8.436, 9.013, 0.911], [4.008, 6.426, 10.428], [10.153, 10.988, 5.342], [0.439, 0.322, 0.922], [7.737, 5.613, 3.492], [3.219, 8.421, 8.53], [11.292, 4.235, 9.076]]}}, "structure_relaxed_by_dft": {"cubic_cell_side_angstrom": 11.298, "positions_angstrom": {"Al": [[10.853, 8.629, 0.275], [5.31, 4.653, 1.421], [8.415, 3.828, 8.954], [5.98, 7.234, 1.44], [7.557, 10.878, 3.216], [10.016, 8.394, 6.888], [7.751, 7.838, 5.326], [5.691, 5.562, 5.649], [10.813, 1.067, 8.172], [9.855, 5.662, 6.771]], "O": [[10.49, 1.229, 0.459], [7.046, 5.01, 4.778], [7.156, 8.042, 0.539], [4.966, 8.158, 2.446], [4.144, 10.651, 2.953], [4.482, 5.455, 9.199], [8.552, 2.477, 5.03], [8.819, 7.045, 6.502], [8.918, 4.509, 3.186], [3.427, 0.989, 9.081], [6.164, 3.214, 1.027], [9.11, 9.452, 10.739], [0.191, 4.636, 10.574], [4.559, 1.551, 4.465], [5.584, 9.822, 6.892], [0.515, 0.498, 2.505], [3.028, 0.805, 6.513], [5.358, 1.102, 10.946], [0.118, 0.509, 5.013], [3.908, 7.951, 9.938], [1.869, 4.714, 3.901], [8.257, 2.671, 7.679], [1.167, 5.68, 1.584], [10.003, 9.306, 8.365], [2.184, 5.977, 6.149], [4.134, 8.871, 4.877], [5.04, 6.157, 0.343], [9.672, 0.662, 6.734], [9.582, 0.458, 9.486], [2.524, 5.857, 10.76], [7.56, 10.355, 8.594], [1.082, 4.974, 8.184], [9.12, 3.019, 10.298], [10.566, 9.466, 5.657], [7.121, 0.607, 6.431], [7.036, 4.766, 9.288], [1.653, 3.166, 1.676], [3.819, 1.704, 1.898], [11.141, 6.916, 6.976], [6.098, 7.374, 5.809], [8.045, 9.363, 6.207], [9.802, 4.875, 8.407], [11.207, 2.667, 8.634], [6.404, 9.821, 3.982], [2.051, 1.828, 4.173], [3.117, 3.426, 5.87], [1.842, 7.549, 8.374], [0.302, 7.27, 10.892], [5.636, 4.638, 7.053], [8.081, 7.165, 3.751], [6.583, 5.689, 2.226], [6.232, 0.903, 2.37], [4.114, 7.749, 7.332], [0.372, 10.109, 0.411], [10.809, 2.718, 3.691], [8.917, 11.169, 4.253], [10.126, 4.503, 5.567], [0.984, 0.223, 8.096], [3.724, 4.628, 2.045], [3.018, 9.934, 8.224], [5.211, 2.914, 8.986], [4.263, 5.535, 4.721], [3.423, 2.871, 10.921], [7.853, 1.187, 0.281], [8.029, 10.266, 1.717], [9.7, 8.199, 1.474], [1.816, 0.95, 0.296]], "Si": [[9.014, 10.149, 9.273], [7.081, 10.384, 7.018], [5.609, 4.454, 8.617], [4.625, 0.885, 2.991], [8.315, 1.712, 6.432], [9.239, 1.544, 10.837], [4.949, 8.498, 6.209], [0.995, 5.886, 11.278], [6.389, 1.651, 0.788], [2.655, 2.191, 0.882], [2.875, 4.896, 5.16], [4.363, 1.954, 9.941], [1.324, 6.369, 7.422], [2.579, 0.185, 7.966], [4.912, 9.33, 3.517], [9.601, 3.577, 4.363], [2.139, 4.6, 2.318], [0.533, 1.461, 3.789], [3.183, 1.897, 5.328], [8.397, 8.951, 0.924], [3.978, 6.376, 10.393], [10.103, 10.947, 5.311], [0.458, 0.314, 0.909], [7.723, 5.602, 3.463], [3.216, 8.381, 8.522], [11.244, 4.208, 9.035]]}}, "run_times": ["melt and quench on the learned potential PET-MAD-S 1.6 (with VASP's single points, to correct its pressure) (103 atoms): 8,175 s on 4 vCPUs (AMD EPYC).", "r²SCAN+rVV10 relaxation in VASP, 6 runs (98 to 103 atoms): 189 to 443 s each on 16 vCPUs (AMD EPYC, Intel Xeon).", "r²SCAN response to a field in VASP, 4 runs (98 to 103 atoms): 607 to 1,367 s each on 16 vCPUs (AMD EPYC, Intel Xeon).", "r²SCAN+rVV10 force constants in VASP, 4 runs (98 to 103 atoms): 367 to 532 s each on 16 vCPUs (AMD EPYC, Intel Xeon).", "r²SCAN+rVV10 elastic constants in VASP, 6 runs (98 to 103 atoms): 627 to 1,026 s each on 16 vCPUs (AMD EPYC, Intel Xeon).", "HSE06 levels in VASP, 4 runs (98 to 103 atoms): 103 to 139 s each on 16 vCPUs (AMD EPYC, Intel Xeon).", "r²SCAN optical spectrum in VASP, 4 runs (98 to 103 atoms): 355 to 432 s each on 16 vCPUs (Intel Xeon).", "melt and quench on the learned potential PET-MAD-S 1.6, 5 runs (98 to 103 atoms): 3,078 to 7,150 s each on 4 vCPUs (AMD EPYC, Intel Xeon).", "r²SCAN response to a field in VASP (again, by damped steps, as the Born charges had missed their sum rule), 3 runs (98 to 103 atoms): 985 to 2,773 s each on 16 vCPUs (AMD EPYC, Intel Xeon)."]}